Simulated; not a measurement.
{"material": "amorphous Zn₆₄In₂₆Mg₁₀ oxide", "family": "amorphous oxide semiconductors", "design": {"base": "Zn", "second": "In", "second_percent": 26, "third": "Mg", "third_percent": 10, "fourth": null, "fourth_percent": 0}, "nominal_atomic_percent": {"In": 12.21, "Mg": 4.69, "O": 53.05, "Zn": 30.05}, "method": "The learned potential PET-MAD-S 1.6 cooled 6 melts of about 99 atoms (starting temperature 2700 to 3300 K) at 59 to 72 K/ps, with its pressure corrected to DFT's, to 45% of their starting temperature, and then to 300 K in a few ps. r²SCAN+rVV10 then relaxed each glass's atoms and volume at 0 K. Springs kept the hot anions from pairing. So fast a quench leaves more disorder than a real glass has, and the composition may really crystallise or unmix. VASP then calculated the cells in r²SCAN+rVV10 at one k-point, without spin. A cell counts as relaxed if no force is over 0.15 eV/Å. A learned potential proposes how the ions follow a strain or a field, and directions in which it slides are pinned. That can leave one cell's modulus a fifth too high. The moduli are Voigt's averages, an upper bound. Neighbours are counted within 1.32 times the cation's usual distance to its three nearest anions, and their means are over the cations. The mean bond length averages each kind of bond's median. The formation energy is from the elements' crystals and molecules, whose runs had their own cutoff and k-meshes, with no correction. The electrons' responses are plain r²SCAN's. ε∞ is from our DFT code, by perturbation theory on a 3×3×3 mesh, with the cells as VASP had relaxed them. The ions' part of κ is VASP's, with Born charges from a finite field at one k-point. The spectrum is VASP's, of independent electrons on a 3×3×3 mesh, with the empty bands raised by HSE06's shift. Tauc's line is fitted where α is 30,000 to 200,000 per cm, and no gap is given where it ends well below the cells' lowest transitions. The index is at 633 nm, from our DFT code's ε∞, with that spectrum's dispersion.", "check_against_measurements": {"summary": "Against measurements on dense films and bulk glasses of oxides and oxynitrides, this method's mean error, and its root-mean-square error in a change, were: density 1% low and 5% (45 cases); Young's modulus 18% low and 21% (29 cases); index 1% high and 3% (34 cases); dielectric constant κ 3% low and 37% (76 cases); Tauc gap 13% low and 23% (31 cases, and 1 with no value). Over amorphous materials of all sorts, they were 1% high and 2% for 50 bond lengths, and 1% high and 13% for 53 coordination numbers. No formation energy or thermal conductivity was compared. Those cases had ε∞ from VASP's finite field at one k-point, so the index and κ with our DFT code's ε∞ haven't been compared with measurements.", "properties": {"density": {"bar": "met", "least_change_taken_as_resolved": "12%"}, "Young's modulus": {"bar": "missed, with an error in a change of 21% (23% among films), against a bar of 11% and 64% for predicting no change", "least_change_taken_as_resolved": "26%"}, "refractive index": {"bar": "missed, with an error in a change of 4.1% among films, against a bar of 3.5% and 19% for predicting no change", "least_change_taken_as_resolved": "7%"}, "dielectric constant κ": {"bar": "missed, with an error in a change of 37% (45% among films), against a bar of 15% and 90% for predicting no change", "least_change_taken_as_resolved": "57%"}, "mean bond length": {"bar": "missed, with an error in a change of 2.7% among films, against a bar of 2% and 22% for predicting no change", "least_change_taken_as_resolved": "4%"}, "mean coordination number": {"bar": "missed, with an error in a change of 13% (15% among films), against a bar of 10% and 69% for predicting no change", "least_change_taken_as_resolved": "17%"}}}, "density_g_per_cm3": {"mean": 5.773, "standard_error": 0.047, "cells": 6}, "youngs_modulus_gpa": {"mean": 103.354, "standard_error": 2.777, "cells": 6}, "refractive_index": {"mean": 2.162, "standard_error": 0.015, "cells": 4}, "static_dielectric_constant": {"mean": 12.94, "standard_error": 0.2, "cells": 4}, "mean_coordination": {"mean": 4.525, "standard_error": 0.029, "cells": 6}, "mean_bond_length_angstrom": {"mean": 2.041, "standard_error": 0.003, "cells": 6}, "formation_energy_ev_per_atom": {"mean": -1.726, "standard_error": 0.005, "cells": 6}, "reuss_lower_bound_on_youngs_modulus_gpa": 97.465, "neighbours": {"In": {"O": {"number": 5.472, "median_distance_angstrom": 2.154}}, "Mg": {"O": {"number": 4.464, "median_distance_angstrom": 1.99}}, "O": {"In": {"number": 1.255, "median_distance_angstrom": 2.154}, "Mg": {"number": 0.398, "median_distance_angstrom": 1.99}, "Zn": {"number": 2.354, "median_distance_angstrom": 1.989}}, "Zn": {"O": {"number": 4.152, "median_distance_angstrom": 1.989}}}, "notes_on_the_results": {"remarks": ["HSE06's highest filled and lowest empty levels at Γ, which may be a defect's, lie 2.30, 2.20, 1.98, 2.23 eV apart in the cells. It puts the six levels on each side of the gap 1.20 eV further apart, on average, than r²SCAN does.", "No Tauc gap is given, since the fitted line ends below the cells' lowest transitions.", "The cells' own indices are 2.142, 2.144, 2.206, 2.154, and those cells' mean density is 5.777 g/cm³."]}, "run_times": ["r²SCAN response to a field in our DFT code, 4 runs (98 to 100 atoms): 27 to 34 s each on one H100."]}